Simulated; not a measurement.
{"formula": "Cs3InI4", "space_group": "Cmmm", "property": "effective masses", "method": {"name": "r²SCAN+rVV10 without spin–orbit coupling or phonons, as the bare bands' conductivity masses, averaged over each edge's carriers at 300 K", "program": "The DFT code and BoltzTraP2 26.3.1", "known_error": "We have no test on bands as narrow as its holes', whose masses depend strongly on the functional, and whose real carriers often hop as small polarons, while in our tests the electrons' masses of 12 semiconductors were 8% off HSE06's."}, "notes": ["A carrier's mass is the harmonic mean over directions.", "The distance to the next band is the least at one k-point, among the states within 0.1 eV of the edge.", "Spin–orbit coupling on its heavy atoms can change the masses markedly.", "Coordinates of k are in the reciprocal axes of the conventional cell.", "The remaining notes are on the crystal's structure and ground state.", "The gap of a halide in r²SCAN+rVV10 is typically 25 to 35% too narrow, by our tests."], "values": {"electron_mass_mₑ": 0.65, "electron_masses_by_direction_mₑ": {"along c": 0.33, "along a": 0.7, "along b": 6.9}, "electron_density_of_states_mass_mₑ": 1.4, "effective_density_of_conduction_states_at_300_K_per_cm3": 4.2e+19, "conduction_bottom_at": "zone-boundary point k = (0.5, 0.5, 0)", "distance_to_the_next_conduction_band_eV": 0.61, "hole_mass_mₑ": 3.6, "hole_masses_by_direction_mₑ": {"along c": 3.2, "along b": 3.5, "along a": 4.3}, "hole_density_of_states_mass_mₑ": 7.1, "effective_density_of_valence_states_at_300_K_per_cm3": 4.7e+20, "valence_top_at": "zone-boundary point k = (0.5, 0.5, 0.5)", "distance_to_the_next_valence_band_eV": 0.8}, "structure": {"cell": {"a": 10.584, "b": 14.964, "c": 5.3}, "sites": [["Cs", "2a", 0, 0, 0], ["Cs", "4f", 0.25, 0.25, 0.5], ["In", "2b", 0.5, 0, 0], ["I", "4h", 0.2697, 0, 0.5], ["I", "4i", 0, 0.2615, 0]], "relaxed_in": "r²SCAN+rVV10", "starting_structure": "a calculated one from the Alexandria database"}, "ground_state": {"method": "r²SCAN+rVV10", "program": "dft", "energy_above_hull_meV_per_atom": 66, "magnetic_order": "none"}, "run_times": {"this_property": ["r²SCAN+rVV10 single point with band energies (8 atoms, 32 k-points, bands at 30 k-points): 24 s on 4 vCPUs (Intel Xeon).", "r²SCAN+rVV10 single point with band energies, 5 runs (8 atoms, 32 k-points): from 11 s (bands at 186 k-points) to 32 s (bands at 320 k-points) on 16 vCPUs, summing to 1.7 min.", "BoltzTraP2, band interpolation and Boltzmann transport (8 atoms, 2 bands, 638 irreducible k-points): 12 s on 4 vCPUs (AMD EPYC).", "Together these used 29 vCPU-minutes."]}}